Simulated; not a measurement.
{"material": "amorphous ZrO₂", "defect": "Sc in place of Zr", "method": "These results are calculated by density functional theory, in the hybrid HSE06 unless a key names another functional. The film is modelled by 6 periodic cells, with no surface, which were chosen from 12 for a low energy and a wide gap. First the learned potential PET-MAD-S 1.6 quenched them from the melt at about 70 K/ps, with springs to keep hot anions from pairing. r²SCAN then aged each by keeping whichever of over 100 local disturbances lowered it, and r²SCAN+rVV10 relaxed it to zero stress. Plain r²SCAN then relaxed its atoms once more. Each site is a random Zr atom of a cell. The film only relaxes about the defect, and isn't melted or annealed with it, so an impurity that was there during growth may be bonded otherwise. Our plane-wave PAW DFT code relaxed each charge at fixed volume and spin, first in r²SCAN (500 eV) from distorted starts and from the neighbouring charges' structures, and then in HSE06 (450 eV) from the best of those, at Γ. Spin–orbit coupling and zero-point motion are left out. Charged cells have Kumagai and Oba's correction, and vertical levels that of Gake et al., both in our own code, with the film's dielectric constants from perturbation theory in r²SCAN, at Γ in one to three of its cells.", "known_error": "In our tests, mostly on vacancies, H and main-group guests in oxides and nitrides, a site's thermodynamic level in HSE06 moved by 0.05 eV in VASP at the same structures (root mean square), by 0.2 in a cell four times as large, and by 0.2 with 60% more starts, which moved a mean of six sites by 0.1. Most hardly moved, and a few by 1 eV or more. Those starts moved HSE06's vertical levels by 0.4 eV, and formation energies in both HSE06 and r²SCAN by 0.2, apart from two sites in Si₃N₄. Where we compared them, HSE06's gaps of such cells lay from about 1.5 eV under measured ones (SiO₂ and AlN) to about 1 over (Nb₂O₅), so whether a level near an edge is in a real film's gap isn't settled.", "check_against_measurements": "In HSE06, eleven vertical levels in amorphous oxides were 0.9 eV from measured absorption, photoemission and detrapping energies (root mean square), which misses our bar of 0.6, though an absorption also has the attraction that these leave out. The error in a change was 1.2 eV, against 2.1 for predicting none. HSE06's thermodynamic levels in two silicate glasses failed against redox potentials in melts: under 80% of pairs were in order, and changes were worse than predicting none. A melt compensates each charge and these cells don't, and the errors follow the defect's charge, by about 1 eV for each unit.", "definitions": "A level is the Fermi level at which two relaxed charges are equal in energy, whatever barrier lies between them. A vertical level keeps the atoms of its first charge, and has no attraction between electron and hole. Each method's edges are its own highest filled and lowest empty levels of the same cell with nothing added. They can be tail states, and they and the film's own traps can lie on the miscoordinated atoms that a fast quench leaves. U is the level at which a charge gains an electron less that at which it loses one. It is given only at sites where every carrier is on or beside the defect, and the spin on the Sc changes in both steps with no bond between anions made or broken, so its mean needn't be the difference of the mean levels. A carrier counts as spread if under about half of it lies in a sphere of 15 atoms' volume. So small a cell can't hold a shallow, hydrogen-like state. A state with no unpaired electron is spin-restricted. Each method has its own state of each charge, which is the lowest that it found, except that one with a spread carrier has to be 0.7 eV lower to count, and one with a carrier trapped elsewhere 0.5 eV. Charges that weren't tried can be lower, as the film itself can trap further carriers. A bond is any contact within 0.45 Å of the covalent radii's sum that no third atom bridges at over 80°. Formation energies have the Fermi level at the method's own valence edge, and exchange atoms with hcp Sc and ω-Zr. They leave out what the glass itself gained, where undoing the defect shows a gain. If the Sc held all the change, its formal valence would be the charge plus 4. An atom's spin or share is that in its Voronoi cell.", "charges_tried": ["0", "−1"], "site": "2 of 6", "place_angstrom": [0.94, 1.93, 1.68], "bonds_of_the_Zr_that_was_there_in_r2scan": "O at 2.00, O at 2.01, O at 2.12, O at 2.22, O at 2.28, O at 2.30, O at 2.70 Å", "the_host_cells_atoms_by_number_of_bonds_in_r2scan": {"O": {"2": 3, "3": 43, "4": 26}, "Zr": {"5": 1, "6": 15, "7": 16, "8": 4}}, "structure_before_relaxing_made_from_the_r2scan_host": {"lattice_angstrom": [[10.861, 0.151, -0.11], [0.15, 10.76, 0.045], [-0.113, 0.045, 11.464]], "positions_angstrom": {"O1": [0.73, 4.31, 7.29], "O2": [6.19, 6.11, 2.67], "O3": [8.78, 1.59, 7.95], "O4": [4.35, 8.71, 2.46], "O5": [4.2, 3.57, 3.59], "O6": [9.13, 3.8, 9.23], "O7": [7.6, 9.47, 9.8], "O8": [1.07, 7.69, 3.89], "O9": [5.86, 8.81, 6.15], "O10": [7.68, 1.45, 10.52], "O11": [7.83, 4.8, 4.19], "O12": [6.76, 4.52, 10.33], "O13": [4.13, 9.44, 11.27], "O14": [4.54, 1.29, 11.32], "O15": [1.92, 7.58, 10.97], "O16": [0.41, 2.26, 9.18], "O17": [2.06, 2.89, 0.31], "O18": [6.11, 3.83, 1.19], "O19": [1.89, 5.22, 5.14], "O20": [6.24, 3.5, 5.52], "O21": [0.19, 0.56, 0.43], "O22": [4.6, 7.07, 7.99], "O23": [7.41, 7.14, 4.8], "O24": [0.77, 10.2, 3.79], "O25": [3.66, 10.44, 4.67], "O26": [0.07, 10.2, 6.84], "O27": [3.08, 10.4, 7.68], "O28": [3.69, 4.33, 6.91], "O29": [3.76, 1.9, 5.94], "O30": [10.2, -0.07, 9.42], "O31": [2.92, 2.02, 8.66], "O32": [1.68, 2.32, 4.25], "O33": [6.6, 6.89, 9.81], "O34": [0.8, 1.76, 6.66], "O35": [5.22, 6.02, 5.3], "O36": [10.17, 5.62, 4.28], "O37": [10.24, 1.79, 2.98], "O38": [8.07, 9.63, 7.39], "O39": [2.84, 6.3, 2.16], "O40": [9.06, 10.29, 1.9], "O41": [8.75, 6.04, 10.92], "O42": [6.71, 9.46, 3.83], "O43": [2.85, 5.44, 9.22], "O44": [2.15, 10.86, 10.16], "O45": [7.63, 2.49, 3.04], "O46": [9.8, 7.99, 6.16], "O47": [0.65, 5.04, 10.47], "O48": [8.58, 4.92, 1.79], "O49": [0.96, 8.74, 9.03], "O50": [7.55, 6.92, 7.42], "O51": [1.6, 6.89, 7.17], "O52": [6.26, 4.65, 7.89], "O53": [5.37, 1.07, 2.92], "O54": [9.03, 4.99, 6.86], "O55": [10.57, 6.73, 1.85], "O56": [10.1, 6.87, 8.51], "O57": [10.09, 3.06, 0.39], "O58": [6.09, 0.96, 6.67], "O59": [9.24, 8.35, 3.64], "O60": [0.41, 4.04, 2.4], "O61": [6.71, 10.44, 1.16], "O62": [7.72, 7.58, 1.28], "O63": [10.16, 8.82, 0.2], "O64": [8.83, 10.87, 4.72], "O65": [4.8, 6.33, 11.43], "O66": [9.67, 2.81, 5.3], "O67": [4.3, 3.73, 10.22], "O68": [3.55, 7.81, 4.91], "O69": [1.77, 8.99, 1.58], "O70": [2.76, 0.76, 2.15], "O71": [5.67, 1.89, 8.96], "O72": [5.43, 10.08, 8.53], "Zr73": [6.92, 5.76, 0.53], "Zr74": [5.48, 7.71, 4.08], "Zr75": [2.1, 3.29, 6.04], "Zr76": [3.45, 6.35, 6.39], "Zr77": [9.7, 1.86, 10.3], "Zr78": [2.2, 3.52, 9.95], "Zr79": [5.98, 2.73, 10.94], "Zr80": [10.01, 8.99, 7.95], "Zr81": [4.66, 10.47, 6.44], "Zr82": [8.51, 6.56, 3.11], "Zr83": [-0.11, 6.03, 6.3], "Zr84": [7.44, 0.43, 2.96], "Zr85": [8.24, 5.58, 8.99], "Zr86": [4.92, 5.52, 9.45], "Zr87": [8.14, 9.26, 0.3], "Zr88": [8.09, 9.03, 5.37], "Zr89": [9.41, 3.56, 3.41], "Zr90": [4.7, 10.61, 1.38], "Zr91": [6.38, 8.25, 8.31], "Zr92": [7.22, 0.53, 8.55], "Zr93": [1.25, 6.65, 9.27], "Zr94": [5.25, 2.88, 7.09], "Zr95": [7.05, 5.39, 6.02], "Zr96": [2.51, 9.1, 3.61], "Zr97": [10.63, 8.91, 2.32], "Zr98": [10.33, 5.08, 0.46], "Zr99": [10.6, 0.93, 4.9], "Zr100": [3.9, 0.38, 9.58], "Zr101": [9.94, 3.18, 7.4], "Zr102": [0.9, 9.53, 11.03], "Zr103": [3.56, 7.54, 0.77], "Zr104": [1.12, 0.43, 8.23], "Zr105": [6.09, 3.96, 3.24], "Zr106": [1.28, 5.77, 3.23], "Zr107": [3.61, 1.68, 3.81], "Sc108": [0.94, 1.93, 1.68]}}, "gap_in_hse06_ev": 5.35, "gap_in_r2scan_ev": 4.2, "levels": [{"charges": "0/−1", "above_valence_edge_in_hse06_ev": 1.09, "below_conduction_edge_in_hse06_ev": 4.26, "above_valence_edge_in_r2scan_ev": 0.39, "notes_on_hse06": ["Here the spin changes on the atoms beside the Sc, and hardly on the Sc itself."]}], "vertical_levels": [{"from_charge": "0", "to_charge": "−1", "above_valence_edge_in_hse06_ev": 2.66, "below_conduction_edge_in_hse06_ev": 2.69}], "states_in_hse06": [{"charge": "0", "unpaired_electrons": 1, "carriers": "on or beside the defect", "lowest_of_the_charges_tried_at_fermi_levels": "below 1.09 eV", "formation_energy_in_r2scan_ev": 2.65, "bonds_of_the_added_Sc": "O at 1.99, O at 2.03, O at 2.18, O at 2.21, O at 2.29, O at 2.33 Å", "atoms_with_most_spin": [{"atom": "O17", "spin": 0.9, "from_the_added_atom_angstrom": 2.2, "bonds": "Zr at 2.08, Sc at 2.18 Å"}], "unpaired_electrons_tried_in_either_method": [1], "starts": {"HSE06": 3, "r²SCAN": 8}, "largest_force_ev_per_angstrom": 0.032, "relaxed_positions_of_atoms_that_moved_over_0.15_angstrom": {"Zr78": [2.24, 3.58, 9.78]}}, {"charge": "−1", "unpaired_electrons": 0, "lowest_of_the_charges_tried_at_fermi_levels": "above 1.09 eV", "formation_energy_in_r2scan_ev": 3.04, "correction_included_in_hse06_ev": 0.15, "bonds_of_the_added_Sc": "O at 2.00, O at 2.00, O at 2.12, O at 2.23, O at 2.33, O at 2.40 Å", "unpaired_electrons_tried_in_either_method": [0], "starts": {"HSE06": 1, "r²SCAN": 7}, "largest_force_ev_per_angstrom": 0.044, "relaxed_positions_of_atoms_that_moved_over_0.15_angstrom": {"O32": [1.78, 2.46, 4.29]}}]}